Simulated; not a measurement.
{"formula": "Ag2P2O7", "space_group": "C2/m", "property": "surface energy and band edges", "of": {"face": "(1 1 0)", "termination": "2 O, with Ag at 0.28 Å beneath it as cut"}, "method": {"name": "r²SCAN on a slab, with HSE06 for the band edges that are marked so", "program": "dft", "known_error": "Magnets with a gap are untested, and on ten faces of other crystals ionisation energies were on average 0.8 eV too low in r²SCAN and 0.4 eV off in HSE06, and up to 1.7 and 1.1 too low."}, "notes": ["The slab was started in the crystal's magnetic order, and no other was tried at the face.", "The band edges are the crystal's own, and leave out the face's states in the gap.", "The moments are sizes, for each element's outermost atoms, however deep those lie. Each is within a sphere whose radius is about 0.4 of its atom's shortest bond, so a change in that bond at the face changes the value by that alone.", "The cut breaks 7.8 Ag–O (2.18 Å) bonds per nm², besides 7.8 Ag–O (2.71 Å) contacts, for the two new faces together.", "The slab's atoms weren't shaken in DFT, so any distortion that orders the orbitals at the face may have been missed. In our tests with a U on six faces whose ions have a choice of orbitals, shaking lowered two surface energies, by 12 and 23%.", "The slab is bare and stoichiometric. A learned potential (PET-OMat) chose its cut and starting positions, from which r²SCAN relaxed it, with its middle held. A reconstruction may have been missed.", "The remaining notes are on the crystal's structure and ground state.", "r²SCAN can choose the wrong magnetic order, or give one to a crystal that really has none."], "caution": "Some of these results are doubtful; see the notes after them.", "structure": {"cell": {"a": 7.205, "b": 8.866, "c": 4.581, "beta": 107.92}, "sites": [["Ag", "4g", 0, 0.3053, 0], ["P", "4i", 0.1974, 0, 0.4163], ["O", "2c", 0, 0, 0.5], ["O", "4i", 0.3638, 0, 0.7247], ["O", "8j", 0.207, 0.1434, 0.2424]], "relaxed_in": "r²SCAN", "starting_structure": "a calculated one, made by putting other elements into a structure from the Materials Project or the Crystallography Open Database and relaxing it with the learned potential PET-OMat", "slab": {"atoms": 66, "thickness_A": 16.3, "surface_cell": {"a": 4.58, "b": 11.45, "gamma": 78.1}}}, "values": {"surface_energy_J_per_m2": 0.5, "ionisation_energy_eV": 6.78, "electron_affinity_eV": 6.08, "ionisation_energy_hse06_eV": 7.52, "electron_affinity_hse06_eV": 5.43, "gap_at_face_eV": 0.32, "empty_surface_states_below_conduction_bottom_eV": 0.39, "tensile_surface_stress_averaged_over_directions_N_per_m": 1.5, "outer_atoms_move_out_from_slab_middle_A": {"O": 0.03}, "moment_within_spheres_of_topmost_atoms_μB": {"Ag": 0.35}, "their_moment_within_spheres_in_the_crystal_μB": {"Ag": 0.44}}, "ground_state": {"method": "r²SCAN", "program": "dft", "energy_above_hull_meV_per_atom": 9, "magnetic_order": "antiferromagnetic"}, "notes_on_the_results": {"notes": ["The surface stress isn't converged with thickness: a thinner slab gives 1.3 N/m.", "The remaining notes are on the crystal's structure and ground state.", "The crystal lies 9 meV per atom above another structure of this formula, one built by analogy with a form of Pd₂P₂O₇, in space group C2/c.", "Without a U, the gap in r²SCAN of a compound with moments on an open d shell can be several times too narrow."]}, "run_times": {"this_property": ["The learned potential PET-OMat, first guess at the structure, which DFT may not use (22 atoms): 13 s on 4 vCPUs (AMD EPYC).", "The learned potential PET-OMat, screening and relaxations of candidate slabs, 4 runs: from 3.4 min (at most 96 atoms, 1 face) to 13 min (at most 96 atoms, 11 faces) on 16 vCPUs (AMD EPYC), summing to 28 min.", "r²SCAN relaxation in a fixed cell, 6 runs (spin-polarised, cell with vacuum): from 89 s (66 atoms, 10 k-points, 8 steps) to 12 min (110 atoms, 12 k-points, 9 steps) on 16 vCPUs (Intel Xeon), summing to 33 min.", "r²SCAN single point, 12 runs (spin-polarised): from 15 s (22 atoms, 128 k-points) to 4.5 min (110 atoms, 12 k-points, cell with vacuum) on 16 vCPUs, summing to 19 min.", "r²SCAN single point with band energies, 5 runs (spin-polarised): from 13 s (22 atoms, 45 k-points, bands at 1 k-point) to 9.3 min (110 atoms, 16 k-points, bands at 20 k-points, cell with vacuum) on 16 vCPUs (Intel Xeon), summing to 18 min.", "HSE06 single point with band energies (22 atoms, 45 k-points, bands at 5 k-points, spin-polarised): 75 s on 16 vCPUs (AMD EPYC).", "HSE06 single point, 3 runs (spin-polarised, cell with vacuum): from 9.2 min (66 atoms, 6 k-points) to 11 min (44 atoms, 8 k-points) on 16 vCPUs (Intel Xeon), summing to 31 min.", "Together these used 35 vCPU-hours.", "These runs were for 3 cuts of its faces together."]}}